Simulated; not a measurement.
{"formula": "Ca3SiO", "space_group": "Imma", "property": "point defect", "of": {"defect": "interstitial O"}, "method": {"name": "r²SCAN supercell at one k-point, searched from several starting structures in PBEsol, corrected for its size, and set against HSE06's band edges", "program": "VASP 6.6.1, with our DFT code for the band edges and the permittivity, and pydefect 0.10.1 for the correction", "known_error": "This sort of defect wasn't checked systematically, but donors' levels deeper than 0.1 eV were 0.4 eV from measured ones on average, and anion vacancies' 0.6 eV; formation energies were 0.5 eV off for Schottky and Frenkel pairs, nearly all in halides, and a like calculation of neutral oxygen vacancies was 0.8 eV off."}, "notes": ["Charges from 0 to −2 were calculated, in a supercell of 60 atoms whose images lie 11.5 Å apart. There, at one mean-value k-point, away from Γ, VASP relaxed nine defect structures with PBEsol, and then, with r²SCAN, the best at each charge that the defect held. A relaxation stops, often at its first step in the second functional, once it is predicted to gain under 4 meV more in the first or 8 meV in the second, and that gain is counted. One that runs out of steps may have up to 50 meV left. The size correction (after Kumagai and Oba) uses a static permittivity of 28 to 32 by axis, from our DFT code's perturbation theory with r²SCAN. That functional gives this crystal a direct gap of only 0.30 eV, so the permittivity is a rough one, from a coarse k-mesh that avoids the points of high symmetry.", "O₂ is taken as no richer than at 1000 K and 1 bar, and all else is at 0 K.", "Only its likeliest places were calculated, so a lower one may have been missed. Only the nearest neighbours are listed, so longer bonds may be left out.", "The remaining notes are on the crystal's structure and ground state.", "A measured crystal that otherwise matches it is reported with a distortion to a lower symmetry, which the calculated one lacks."], "caution": "Some of these results are doubtful; see the notes after them.", "values": {"host_band_gap_eV": 0.59, "stable_charges": [0], "further_charges_may_be_stable": true, "transition_levels": [], "formation_energy_with_fermi_level_at_valence_band_top_eV": {"0": 1.92}, "formation_energy_with_fermi_level_in_mid_gap_eV": 1.92, "growth_for_these_energies": {"favours_the_defect": "most", "chemical_potentials_from_elements_at_0_K_eV": {"O": -5.89}, "in_equilibrium_with": ["solid CaO from the Materials Project", "solid CaSi from the Materials Project"]}, "opposite_growth": {"chemical_potentials_from_elements_at_0_K_eV": {"O": -6.57}, "in_equilibrium_with": ["elemental Ca", "solid Ca₂Si from the Materials Project"], "adds_to_formation_energy_eV": 0.67}}, "structure": {"cell": {"a": 6.636, "b": 9.387, "c": 6.659}, "sites": [["Ca", "4e", 0, 0.25, 0.0361], ["Ca", "8g", 0.25, 0.5184, 0.25], ["Si", "4e", 0, 0.25, 0.501], ["O", "4a", 0, 0, 0]], "relaxed_in": "r²SCAN", "starting_structure": "a calculated one from the Materials Project"}, "ground_state": {"method": "r²SCAN", "program": "our DFT code", "energy_above_hull_meV_per_atom": 0, "magnetic_order": "none"}, "notes_on_the_results": {"notes": ["Aligned by the mean electrostatic potential, HSE06's valence-band top lies 0.17 eV below r²SCAN's, and its conduction-band bottom 0.11 eV above r²SCAN's, whose gap is 0.30 eV with the supercell's settings. Unless it is said below, a deep level stays put while those edges move, so its depth changes by that edge's shift.", "The defect is neutral at every Fermi level, with no level in the gap.", "At a charge of 0, it has 1 Si at 1.78 Å.", "From its element at 0 K, whatever else that would form, it costs 5.89 eV less.", "At a charge of 0 at least one starting structure didn't settle, or rearranged the whole cell, and is left out. No run was made at a positive charge, since the search stops where PBEsol shows no level of the defect's own for more holes, so such a state isn't ruled out.", "With the Fermi level at the valence-band top, the formation energy is 4.33 eV at a charge of −2. By these runs that charge is never stable, and in a larger cell the defect may not keep it.", "The remaining notes are on the crystal's structure and ground state.", "In r²SCAN, a gap as narrow as this crystal's is often half the real one, or less."]}, "run_times": {"this_property": ["Our DFT code, r²SCAN single point (10 atoms, 48 k-points): 4 s on 4 vCPUs (AMD EPYC).", "Our DFT code, HSE06 single point (10 atoms, 4×4×4 k-mesh): 19 s on 16 vCPUs (AMD EPYC).", "Our DFT code, r²SCAN single point with band energies (10 atoms, 108 k-points, bands at 4 k-points): 10 s on 4 vCPUs (AMD EPYC).", "Our DFT code, r²SCAN DFPT permittivity and Born charges with their ground state (10 atoms, 48 k-points): 64 s on 16 vCPUs (AMD EPYC).", "Our DFT code, r²SCAN DFPT Γ-point phonons with their ground state (10 atoms, 48 k-points): 5.3 min on 16 vCPUs (AMD EPYC).", "pydefect, finite-size charge corrections, 5 runs: 2 s each on 4 vCPUs (AMD EPYC), summing to 10 s.", "Its runs, timed or not, include those on the perfect crystal, and any on an element, but not those behind its hull of competing phases."]}}